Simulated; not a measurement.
{"film": "amorphous In–Ga–Zn oxide (In:Ga:Zn = 1:3:2)", "defect": "one F in place of an O", "series": "F atoms in place of O in amorphous In–Ga–Zn oxide (In:Ga:Zn = 1:3:2), from site to site", "method": "Plane-wave PAW DFT in our DFT code, at the one k-point (¼, ¼, ¼) and at the film's own fixed lattice. r²SCAN found the structures, with the middle of a smooth cutoff at 330 eV in the searches and then at 540 eV. HSE06, DD-PBE0 and HISS are single points at those structures, at 510 eV. DD-PBE0 has 1/ε∞ = 0.294 of exact exchange, by the film's calculated ε∞, and HISS is a double range-separated hybrid. An even number of electrons was relaxed without spin, and then tested for a lower magnetic state in r²SCAN, but not in the hybrids. \"HSE06, relaxed\" is no single point, but has each structure converged again in HSE06. At each charge DFT relaxed starting structures about the site. Where a first round of those gave a form of the wanted sort, with an even number of electrons, a learned potential proposed more. The lowest form of that sort was taken, which needn't be the lowest in the cell. Where hops were searched, it then settled, step by step, into any lower minimum that it reaches with its charge kept, either over less than 0.2 eV or, if that minimum is no hop away, by a way no higher than its lowest hop. The film wasn't annealed about it. At +1 it's the ion F⁻ at the chosen O's site, or within 2.5 Å of it. At −1, r²SCAN searched for a form that traps two further electrons on metals, of which one lies within 4.2 Å of that site or of the ion. Where there is none, or the level (+1/−1) lies over the conduction edge, it's a shallow donor as far as this search shows, and any such trap is at most metastable. Its starts had the ion at or beside its site, so that form and level are for an ion that has had no time to diffuse away. Parting into a neutral vacancy and a distant ion is often lower, and is estimated apart, where both were calculated. That adds the vacancy's formation energy to that of the added ion that is its cell's lowest in r²SCAN, with no interaction or barrier. Charge 0 wasn't searched, since all three traps of one electron that we tested gave it to the band in a larger cell. A formation energy has the Fermi level at the same method's conduction edge, counts F from ½F₂ and O from ½O₂ at rest, and has Kumagai and Oba's correction for a charge's images. A level (q/q′) is the Fermi level at which those charges' lowest forms tie. Unless they say otherwise, levels are counted from the same method's conduction edge in the perfect cell, with its atoms at rest, so a positive one is in the band. The valence edge is that cell's highest filled level, and a level under it means that the holes would rather be in the band. Two charges' forms may lie at different places, and what is calculated from both then includes the energy of that move. The edges are from a 2×2×2 mesh through Γ. Electrons that spread over more than a quarter of the atoms are the band's, and give no value. Atoms' charges and spins, lengths and harmonic wavenumbers are r²SCAN's, the last with all but the defect's own atoms held. A free energy adds the ideal gases, those atoms' modes and an O₂'s spin states, less the chosen O's three modes for each O of the film that those atoms include or replace, and no other change in the film's vibrations or edges. To see whether the glass itself had relaxed, each of r²SCAN's forms was undone and relaxed, which can miss a gain. A form one hop away wasn't, and may include one. It's the end of a hop that was recorded, and others may end lower. In, Ga and Zn count as bonded to O, F or N within 2.65, 2.35 and 2.5 Å, and to Cl within 0.35 more. Two anions are bonded within 2.1 Å, or 2.3 with Cl. A metal's count of O leaves out an added O₂. Its bond to O is broken or made if it passes that length by 0.15 Å on both sides. Coordinates are in Å from the middle of the defect's anions, or from the O that has most of a lone hole, as are a form's distances to the chosen site and to other forms. The film's change leaves out any atom that is added or taken out, with its bonds.", "film's_making": "The film is modelled by 8 cubic, periodic and stoichiometric cells of 168 atoms, with no surface and no hydrogen of their own. A learned potential cooled each from a melt, at 10 K/ps from 1,900 to 700 K, at no pressure. r²SCAN relaxed the cells to zero pressure, though a cube keeps a shear stress of about 1 GPa, and aged them: it put a vacancy (neutral, and +2) or a proton at each O, or a hydride beside each metal atom, relaxed, undid that and relaxed again, and kept any form that was over 0.04 eV lower with no O–O or metal–metal bond. A wider search can still find lower ones. A sputtered or ALD film isn't made so, and its structure may differ.", "known_errors": "At 30 sites of ten such defects in three compositions, r²SCAN's search was repeated with up to twice the starts and other random shakes. Of their 55 forms, 51 kept their energy within 0.05 eV. The other four differed by 0.3 to 0.5 eV (20 to 35% of r²SCAN's mean gap), two each way, so a search can miss a lower form. The two that fell were among the five traps beside F or Cl, so the level (+1/−1) may well be too high, there by 0.15 eV. In cells four times as large, relaxed again in r²SCAN at the lower cutoff and with no new search, 55 formation energies moved by 0.13 eV, and 39 levels by 0.12 (root mean squares; both about 9% of that gap). Those of charged added O, of two holes and of two trapped electrons moved by up to 0.5. At the same structures, 16 r²SCAN levels differed in VASP by 0.04 eV, and 47 formation energies by 0.08 (root mean squares; 3 and 6% of that gap). From each method's conduction edge, 27 two-electron levels of added O, and of N, F or Cl in an O's place, lay on average 0.60 eV higher in r²SCAN than in the RPA with G₀W₀'s edge, and 0.42 higher in HSE06 (20 and 14% of G₀W₀'s gap). DD-PBE0's and HISS's differed from the RPA's by 2 and 4% of it (root mean squares).", "lab_check": "No energy or level of this defect in an amorphous film was compared with a measurement, so those and their trends with composition are unchecked. In crystals, the enthalpies of making ZnF₂ and GaF₃ from their metals' oxides and F₂, with O₂ given off, were compared with measured ones, at 298 K and with r²SCAN's harmonic modes. HSE06's were 2.5% off (0.05 eV for each F; a root mean square), within our bar of 0.2 eV, r²SCAN's and DD-PBE0's 3%, and HISS's 6%. In crystalline In₂O₃ and ZnO, r²SCAN's search found no form that traps further electrons. That agrees with measured films of In₂O₃ and (Mg,Zn)O, in which F is a shallow donor, though most of their F gives no carrier. HSE06's gap of amorphous InGaZnO₄ is 21% under measured ones, and DD-PBE0's and HISS's are 8 to 9% over.", "cell": {"atoms": "In12 Ga36 Zn24 O96", "side_Å": 12.93, "film's_density_g/cm³": 5.48}, "site": "cell 7, site 104 (Ga2Zn), an O that was chosen at random, apart from its cell's others", "that_O_in_the_perfect_film": {"its_metals_(and_how_many_O_each_has)": "Ga at 1.84 Å (4 O), Ga at 1.85 Å (4 O), Zn at 1.99 Å (4 O)", "Bader_charge_e": -1.32, "electron's_potential_energy_over_the_mean_at_O_eV": -0.17, "atoms_within_3.5_Å_of_it_xyz": "O 0.00 0.00 0.00; Ga 0.80 0.99 -1.33; Ga 1.46 -0.87 0.72; Zn -1.82 -0.38 0.73; O 1.95 0.00 2.22; O -0.51 2.04 -2.11; O 1.11 -2.67 0.74; O 2.88 -0.64 -0.42; O -2.87 0.65 -0.58; O -1.70 0.78 2.40; O 1.30 -0.06 -2.76; O 2.25 1.94 -0.72; Ga -1.06 2.42 1.84; Ga -2.19 2.18 -1.32"}, "cell's_gap_eV": {"r²SCAN": 1.64, "HSE06": 2.83, "DD-PBE0": 3.98, "HISS": 3.75, "HSE06, relaxed": 2.88}, "calculated_static_permittivity_in_the_correction": 11.3, "charges": [{"charge": "+1", "starting_structures": "26", "it_is": "a fluoride ion", "its_anions": [{"atom": "F", "its_metals_(and_how_many_O_each_has)": "Ga at 1.84 Å (3 O), In at 2.42 Å (4 O)", "Bader_charge_e": -0.8}], "from_the_chosen_site_Å": 2.86, "film's_change": {"furthest_move": "O by 3.31 Å", "move_over_0.5_Å": "5 O, 4 Zn and 1 Ga", "bonds_broken": "1 Ga–O and 4 Zn–O", "bonds_made": "2 In–O, 2 Ga–O and 7 Zn–O"}, "atoms_within_3.5_Å_xyz": "F 0.00 0.00 0.00; Ga 0.63 0.06 -1.73; In 2.31 0.04 0.73; O -1.31 -0.45 2.19; O 2.21 0.82 -1.20; Ga -2.16 0.94 1.40; O 1.60 -1.91 1.15; Zn 0.63 -2.69 -0.35; O 0.80 -1.73 -2.08; O -2.33 1.69 -0.34; Zn 0.50 -0.95 2.70; O -0.52 1.08 -2.67; O 1.63 0.69 2.59; Zn -2.54 0.58 -2.05; O -2.94 -1.15 -1.36; O 0.41 3.40 -0.61", "its_own_atoms'_wavenumbers_cm⁻¹": [507, 229, 158], "formation_energy_eV": {"r²SCAN": -0.86, "HSE06": -0.38, "DD-PBE0": 0.19, "HISS": 0.4, "HSE06, relaxed": -0.35}, "of_which_the_images'_correction_in_r²SCAN_eV": 0.07, "to_add_for_a_free_energy_eV": {"against": "1 bar of F₂ and 0.2 bar of O₂"}}, {"charge": "−1", "starting_structures": "38, of which 14 shared their charge with a band, or had no bond to hold it", "it_is": "a fluoride ion, with two electrons trapped near it", "its_anions": [{"atom": "F", "its_metals_(and_how_many_O_each_has)": "Zn at 2.00 Å (3 O), Ga at 2.05 Å (3 O)", "Bader_charge_e": -0.81}], "trapped_electrons": {"of_the_highest_filled_level": "Ga with 3 O has 23% (and gains 0.71 e), Ga with 3 O has 17% (and gains 0.45 e)", "closest_of_those_metals": "Ga–Ga at 2.41 Å, against 2.85 in the perfect film"}, "from_the_chosen_site_Å": 2.02, "film's_change": {"furthest_move": "Zn by 0.55 Å", "move_over_0.5_Å": "1 Zn", "bonds_broken": "1 Ga–O", "bonds_made": "2 In–O and 1 Zn–O"}, "atoms_within_3.5_Å_xyz": "F 0.00 0.00 0.00; Zn -1.78 0.84 -0.36; Ga 1.72 0.51 -0.99; O 1.89 -1.39 -0.94; Zn 1.23 -2.10 0.78; O -2.61 -0.87 -0.34; O 2.38 1.39 0.48; Ga -1.56 -2.27 -0.70; O -1.49 2.20 1.06; O -0.54 -2.88 0.78; O -0.72 -2.24 -2.34; O -0.48 0.05 3.29; Ga 1.08 -2.34 -2.31; Ga -1.39 1.54 2.81", "its_own_atoms'_wavenumbers_cm⁻¹": [389, 216, 177], "trapped_electrons'_Kohn–Sham_level_from_the_conduction_edge_eV": {"r²SCAN": -1.16, "HSE06": -1.92, "DD-PBE0": -2.96, "HISS": -2.58, "HSE06, relaxed": -1.92}, "formation_energy_eV": {"r²SCAN": 0.53, "HSE06": 0.43, "DD-PBE0": -0.01, "HISS": 0.28, "HSE06, relaxed": 0.4}, "of_which_the_images'_correction_in_r²SCAN_eV": 0.11, "to_add_for_a_free_energy_eV": {"against": "1 bar of F₂ and 0.2 bar of O₂", "100 °C": -0.08}}], "between_the_charges'_forms_in_r²SCAN_Å": {"+1 and −1": 1.5}, "levels_from_the_conduction_edge_eV": {"(+1/−1)": {"r²SCAN": 0.7, "HSE06": 0.41, "DD-PBE0": -0.1, "HISS": -0.06, "HSE06, relaxed": 0.38}}, "stablest_of_these_charges_at_the_conduction_edge,_before_any_hop": {"r²SCAN": "+1", "HSE06": "+1", "DD-PBE0": "−1", "HISS": "−1", "HSE06, relaxed": "+1"}, "those_methods_agree_on_it": false, "formation_energy_of_this_site's_bare_vacancy,_before_any_settling_elsewhere,_by_charge_eV": {"+2": {"r²SCAN": 4.08, "HSE06": 4.66, "DD-PBE0": 5.7, "HISS": 5.87, "HSE06, relaxed": 4.73}, "0": {"r²SCAN": 3.79, "HSE06": 3.69, "DD-PBE0": 3.75, "HISS": 4.03, "HSE06, relaxed": 3.69}}, "if_it_parts_into_that_vacancy_and_a_distant_ion": {"added_ions_compared_in_this_cell": 2, "formation_energy_of_the_lowest_at_−1_eV": {"r²SCAN": -3.49, "HSE06": -3.45, "DD-PBE0": -3.98, "HISS": -4.02, "HSE06, relaxed": -3.47}, "its_sum_with_the_neutral_vacancy's_eV": {"r²SCAN": 0.3, "HSE06": 0.24, "DD-PBE0": -0.22, "HISS": 0.0, "HSE06, relaxed": 0.22}, "that_sum_over_the_searched_form_at_−1_eV": {"r²SCAN": -0.23, "HSE06": -0.2, "DD-PBE0": -0.22, "HISS": -0.28, "HSE06, relaxed": -0.19}, "level_(+1/−1)_with_that_sum,_from_the_conduction_edge_eV": {"r²SCAN": 0.58, "HSE06": 0.31, "DD-PBE0": -0.21, "HISS": -0.2, "HSE06, relaxed": 0.29}}, "notes": ["At charge +1, this is the form into which it settled while its hops were searched, 0.53 eV under the first search's lowest in r²SCAN. ", "At charge −1 the ion lies 2.0 Å from its site, so that form may be better seen as an added ion near a neutral vacancy.", "At charge +1, it settled outside the places or the bonding that were searched, and the values are for where it went.", "In r²SCAN, HSE06 and relaxed HSE06 it's a shallow donor here, unless the ion can leave its site behind, and this form at −1 is at most metastable."], "note_on_the_runs": "A run of rough relaxations has up to four, with the time of all and the steps of the longest.", "run_times": ["rough r²SCAN relaxations of a search, in our DFT code, 29 runs (168 atoms): 135 to 1,531 s each on 4 vCPUs (AMD EPYC, AMD EPYC 9755, Intel Xeon).", "relaxations with a learned potential, and not DFT (168 atoms): 5 s on one shared H100.", "r²SCAN relaxation and single point, in our DFT code, 3 runs (168 atoms): 191 to 618 s each on 8 vCPUs (AMD EPYC, Intel Xeon).", "single points in HSE06, DD-PBE0, HISS, with the search for lower states, in our DFT code, 3 runs (168 atoms): 39 to 57 s each on one H100.", "HSE06 relaxation and single point, in our DFT code, 3 runs (168 atoms): 24 to 27 s each on one H100.", "r²SCAN force constants by finite differences, in our DFT code, 4 runs (168 atoms): 239 to 389 s each on 8 vCPUs (AMD EPYC, AMD EPYC 9755, Intel Xeon).", "the molecule F₂ in each method, with its modes, in our DFT code (2 atoms): 341 s on 8 vCPUs (Intel Xeon).", "the molecule O₂ in each method, in our DFT code (2 atoms): 68 s on one H200.", "rough r²SCAN relaxations of a search, in our DFT code (168 atoms): 10 s on one H200.", "r²SCAN relaxation and single point, in our DFT code (168 atoms): 14 s on one H200.", "single points in HSE06, DD-PBE0, HISS, with the search for lower states, in our DFT code (168 atoms): 38 s on one H200.", "HSE06 relaxation and single point, in our DFT code (168 atoms): 30 s on one H200.", "single points in r²SCAN, HSE06, DD-PBE0, HISS, with the search for lower states, in our DFT code (168 atoms): 137 s on one H200.", "single points in HSE06, with the search for lower states, in our DFT code (168 atoms): 41 s on one H200."]}